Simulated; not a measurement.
{"formula": "Tb3Cu3Sb4", "space_group": "I-43d", "property": "Mössbauer parameters", "of": {"nucleus": "121Sb"}, "method": {"name": "r²SCAN", "program": "our DFT code", "known_error": "In our tests its isomer shifts missed 16 measured ones by 0.5 mm/s on average, and its quadrupole couplings missed 83 measured ones of various elements, three of them Sb's, by 10% in the median."}, "notes": ["The parameters are for atoms at rest. Velocities are for the γ ray of 37.13 keV. The coupling is eQVzz, for the ground level's tabulated quadrupole moment Q of −543 mb (Stone, IAEA, INDC(NDS)-0833, 2021).", "The isomer shift is against InSb, from the density at the nucleus by a straight line that is fitted to the measured shifts of 16 sites. In our tests that line put InSb itself at +0.47 mm/s, and not at zero. How well it ranks similar crystals hasn't been tested. Any hyperfine field from the 4f moments of Tb is left out.", "Spin–orbit coupling is left out, which can move the gradients at and beside Sb. In our tests it moved some heavy elements' by next to nothing, and Bi's in Bi₂Se₃ by over half.", "The remaining notes are on the crystal's structure and ground state.", "Tb is calculated as trivalent, with its 4f electrons held in the core, so their moment and levels are left out. Its PAW file is pslibrary's, regenerated with an added f projector that was set by agreement with VASP.", "With spin–orbit coupling a gap in r²SCAN is usually too narrow, so it needn't be nearer the real one than the gap without.", "The ground state's values with spin–orbit coupling are our DFT code's without it, plus the changes that VASP finds in r²SCAN, since our DFT code can't add it with our PAW files that hold 4f electrons in the core."], "caution": "The crystal's structure or ground state is in some doubt; see the notes after the results.", "values": {"sites": {"Sb": {"isomer_shift_mm_per_s": 1.22, "quadrupole_coupling_mm_per_s": 7.39, "Vzz_1e21_V_per_m2": -16.9, "asymmetry": 0, "Vzz_axis": "along ⟨111⟩"}}}, "structure": {"cell": {"a": 9.564}, "sites": [["Tb", "12a", 0.375, 0, 0.25], ["Cu", "12b", 0.875, 0, 0.25], ["Sb", "16c", 0.0787, 0.0787, 0.0787]], "relaxed_in": "r²SCAN", "starting_structure": "a calculated one from the Materials Project"}, "ground_state": {"method": "r²SCAN", "program": "our DFT code", "energy_above_hull_meV_per_atom": 0, "magnetic_order_without_4f_moments": "none"}, "notes_on_the_results": {"notes": ["By Löwdin's projections, Sb's valence shell holds 1.59 s and 3.88 p electrons, of which the p orbital along the axis of Vzz holds 1.38 electrons, and the two across it 1.25 each on average. These counts move charge from anions to cations, so they compare only between sites with like neighbours, and to about 0.03 electron. In our tests an imbalance of under 0.2 electron followed the gradient poorly. In a few test crystals an s electron was worth about −19 mm/s of shift, and a p electron +1.", "The remaining notes are on the crystal's structure and ground state.", "The ground state's band edges weren't searched for again with spin–orbit coupling, so its gap with that may be too wide.", "Without spin–orbit coupling, a narrow gap in r²SCAN of a compound of Sb, Te, Hg or Tl can be too wide as well as too narrow."]}, "run_times": {"this_property": ["Our DFT code, r²SCAN single point with electric field gradients (20 atoms, 5×5×5 k-mesh): 38 s on 4 vCPUs (AMD EPYC).", "Our DFT code, r²SCAN single point (20 atoms, 5×5×5 k-mesh): 44 s on 4 vCPUs (AMD EPYC).", "Together these used 5.5 vCPU-minutes."]}}